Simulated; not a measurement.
{"material": "amorphous Si₆₇B₂₈Li₅ oxide", "family": "silicate glasses and oxynitrides", "design": {"base": "Si", "second": "B", "second_percent": 28, "third": "Li", "third_percent": 5, "fourth": null, "fourth_percent": 0, "nitrogen": 0}, "nominal_atomic_percent": {"B": 10.05, "Li": 1.8, "O": 64.09, "Si": 24.06}, "method": "One cell of this glass, which learned potentials quenched from the melt and DFT then relaxed. One cell's values scatter about the glass's. Springs kept the hot anions from pairing. So fast a quench leaves more disorder than a real glass has, and the composition may really crystallise or unmix. VASP then calculated the cells in r²SCAN+rVV10 at one k-point, without spin. A cell counts as relaxed if no force is over 0.15 eV/Å. A learned potential proposes how the ions follow a strain or a field, and directions in which it slides are pinned. That can leave one cell's modulus a fifth too high. The moduli are Voigt's averages, an upper bound. Neighbours are counted within 1.32 times the cation's usual distance to its three nearest anions, and their means are over the cations. The mean bond length averages each kind of bond's median. The formation energy is from the elements' crystals and molecules, whose runs had their own cutoff and k-meshes, with no correction. The electrons' responses are plain r²SCAN's. The spectrum is of independent electrons on a finer mesh, with the empty bands raised by HSE06's shift. Tauc's line is fitted where α is 30,000 to 200,000 per cm, and no gap is given where it ends well below the cells' lowest transitions. The index is at 633 nm, from ε∞ in a finite field, with that spectrum's dispersion.", "check_against_measurements": {"summary": "Against measurements on dense films and bulk glasses of oxides and oxynitrides, this method's mean error, and its root-mean-square error in a change, were: density 1% low and 5% (45 cases); Young's modulus 18% low and 21% (29 cases); index 1% high and 3% (34 cases); dielectric constant κ 3% low and 37% (76 cases); Tauc gap 13% low and 23% (31 cases, and 1 with no value). Over amorphous materials of all sorts, they were 1% high and 2% for 50 bond lengths, and 1% high and 13% for 53 coordination numbers. No formation energy or thermal conductivity was compared.", "properties": {"density": {"bar": "met", "least_change_taken_as_resolved": "12%"}, "Young's modulus": {"bar": "missed, with an error in a change of 21% (23% among films), against a bar of 11% and 64% for predicting no change", "least_change_taken_as_resolved": "26%"}, "refractive index": {"bar": "missed, with an error in a change of 4.1% among films, against a bar of 3.5% and 19% for predicting no change", "least_change_taken_as_resolved": "7%"}, "dielectric constant κ": {"bar": "missed, with an error in a change of 37% (45% among films), against a bar of 15% and 90% for predicting no change", "least_change_taken_as_resolved": "57%"}, "Tauc gap": {"bar": "missed, with an error in a change of 23%, against a bar of 9% and 39% for predicting no change", "least_change_taken_as_resolved": "26%"}, "mean bond length": {"bar": "missed, with an error in a change of 2.7% among films, against a bar of 2% and 22% for predicting no change", "least_change_taken_as_resolved": "4%"}, "mean coordination number": {"bar": "missed, with an error in a change of 13% (15% among films), against a bar of 10% and 69% for predicting no change", "least_change_taken_as_resolved": "17%"}}}, "atoms_in_the_cell": {"B": 10, "Li": 2, "O": 64, "Si": 24}, "density_g_per_cm3": 2.131, "youngs_modulus_gpa": 54.426, "mean_coordination": 3.722, "mean_bond_length_angstrom": 1.594, "formation_energy_ev_per_atom": -2.84, "bulk_modulus_gpa": 30.849, "shear_modulus_gpa": 22.566, "failures": [], "structure_from_the_learned_potential": {"cubic_cell_side_angstrom": 11.208, "positions_angstrom": {"B": [[4.686, 6.891, 5.885], [3.121, 6.481, 10.695], [9.304, 0.172, 9.946], [5.172, 7.596, 2.671], [1.146, 2.957, 7.591], [6.175, 2.402, 6.383], [5.477, 6.966, 10.387], [1.637, 2.228, 3.938], [1.482, 8.929, 3.794], [1.342, 5.184, 10.562]], "Li": [[1.77, 8.801, 6.473], [5.73, 0.395, 2.747]], "O": [[1.934, 3.991, 10.269], [8.898, 10.343, 10.735], [4.196, 10.122, 9.827], [0.145, 5.513, 10.007], [10.406, 4.244, 2.573], [0.813, 1.161, 3.713], [5.727, 1.07, 9.901], [7.833, 10.763, 2.015], [5.44, 8.856, 3.169], [0.622, 1.812, 7.07], [1.583, 0.682, 1.196], [10.167, 11.134, 8.907], [0.4, 4.07, 7.749], [10.928, 5.561, 4.746], [4.248, 0.268, 0.819], [7.151, 2.782, 5.521], [8.967, 10.304, 6.696], [0.371, 10.491, 6.696], [2.817, 1.585, 10.271], [8.86, 1.43, 10.146], [3.985, 4.444, 3.058], [2.889, 6.569, 9.333], [4.928, 6.019, 4.88], [10.46, 8.602, 8.064], [7.9, 3.687, 3.045], [4.932, 8.228, 5.791], [6.325, 10.055, 0.061], [5.317, 7.467, 9.12], [4.128, 6.406, 7.031], [10.362, 0.121, 2.124], [9.942, 6.051, 7.805], [0.633, 7.804, 3.655], [1.066, 3.409, 4.318], [0.642, 7.26, 6.314], [5.469, 2.131, 2.903], [2.973, 2.118, 3.778], [2.656, 0.553, 5.872], [9.01, 3.369, 0.613], [4.953, 10.773, 4.753], [9.279, 7.858, 5.853], [7.113, 9.315, 5.149], [8.133, 8.35, 1.038], [2.318, 9.022, 4.802], [8.466, 5.772, 1.462], [6.202, 6.868, 2.17], [3.198, 8.726, 7.913], [9.372, 9.925, 4.089], [4.522, 3.418, 9.465], [6.382, 2.526, 7.734], [4.628, 10.906, 7.33], [2.325, 5.951, 4.585], [4.369, 6.733, 11.191], [3.365, 2.692, 1.327], [8.466, 1.189, 3.852], [9.445, 3.872, 9.24], [7.043, 3.322, 10.105], [3.915, 7.085, 2.777], [6.726, 6.703, 10.835], [4.979, 1.908, 5.935], [2.201, 11.093, 8.318], [9.642, 3.266, 4.915], [1.31, 9.872, 2.786], [2.055, 6.03, 0.197], [2.463, 2.9, 7.982]], "Si": [[10.354, 7.377, 6.993], [10.272, 10.157, 7.641], [8.682, 9.322, 5.424], [2.957, 3.011, 9.522], [3.724, 5.819, 3.784], [5.565, 9.266, 4.727], [5.895, 2.564, 9.273], [3.576, 10.252, 8.365], [3.905, 7.314, 8.33], [10.811, 4.076, 4.146], [9.054, 11.133, 3.048], [8.916, 4.288, 1.93], [1.479, 0.441, 6.967], [8.22, 2.725, 4.323], [7.826, 9.88, 0.645], [7.397, 6.906, 1.098], [4.276, 0.469, 5.925], [2.964, 1.299, 0.655], [0.891, 6.675, 4.767], [0.756, 0.111, 2.473], [8.611, 3.013, 10.318], [4.091, 2.847, 2.809], [5.154, 11.03, 10.753], [10.583, 4.87, 8.71]]}}, "structure_relaxed_by_dft": {"cubic_cell_side_angstrom": 11.235, "positions_angstrom": {"B": [[4.684, 6.906, 5.902], [3.129, 6.5, 10.736], [9.327, 0.18, 9.965], [5.185, 7.613, 2.675], [1.15, 2.969, 7.613], [6.194, 2.4, 6.397], [5.494, 6.99, 10.415], [1.644, 2.224, 3.947], [1.487, 8.943, 3.807], [1.348, 5.2, 10.588]], "Li": [[1.788, 8.813, 6.498], [5.69, 0.383, 2.723]], "O": [[1.948, 4.009, 10.294], [8.911, 10.379, 10.754], [4.206, 10.16, 9.846], [0.15, 5.522, 10.025], [10.426, 4.255, 2.581], [0.825, 1.146, 3.733], [5.746, 1.068, 9.912], [7.867, 10.789, 2.014], [5.442, 8.877, 3.178], [0.631, 1.824, 7.075], [1.602, 0.68, 1.217], [10.184, 11.16, 8.918], [0.398, 4.082, 7.769], [10.959, 5.564, 4.759], [4.267, 0.279, 0.816], [7.175, 2.77, 5.532], [8.986, 10.332, 6.705], [0.367, 10.523, 6.704], [2.814, 1.593, 10.304], [8.905, 1.445, 10.173], [3.974, 4.444, 3.077], [2.894, 6.596, 9.368], [4.925, 6.026, 4.901], [10.486, 8.633, 8.074], [7.927, 3.686, 3.052], [4.951, 8.243, 5.798], [6.344, 10.09, 0.067], [5.325, 7.484, 9.141], [4.112, 6.438, 7.05], [10.396, 0.122, 2.134], [9.972, 6.071, 7.82], [0.628, 7.819, 3.67], [1.061, 3.405, 4.315], [0.634, 7.276, 6.324], [5.484, 2.138, 2.925], [2.982, 2.117, 3.788], [2.664, 0.557, 5.884], [9.033, 3.39, 0.612], [4.961, 10.791, 4.77], [9.299, 7.885, 5.866], [7.128, 9.341, 5.154], [8.152, 8.375, 1.035], [2.331, 9.023, 4.814], [8.478, 5.784, 1.476], [6.224, 6.9, 2.171], [3.207, 8.756, 7.939], [9.394, 9.947, 4.097], [4.536, 3.413, 9.49], [6.393, 2.523, 7.749], [4.631, 10.938, 7.349], [2.328, 5.97, 4.591], [4.385, 6.751, 11.222], [3.379, 2.695, 1.338], [8.505, 1.189, 3.862], [9.471, 3.889, 9.266], [7.066, 3.319, 10.122], [3.933, 7.086, 2.789], [6.747, 6.733, 10.862], [4.997, 1.903, 5.946], [2.199, 11.127, 8.331], [9.667, 3.271, 4.921], [1.31, 9.891, 2.802], [2.06, 6.043, 0.205], [2.467, 2.908, 8.013]], "Si": [[10.374, 7.402, 7.009], [10.295, 10.189, 7.65], [8.698, 9.349, 5.433], [2.965, 3.02, 9.551], [3.73, 5.824, 3.798], [5.576, 9.285, 4.737], [5.912, 2.567, 9.291], [3.577, 10.285, 8.387], [3.906, 7.338, 8.358], [10.836, 4.082, 4.152], [9.082, 11.157, 3.053], [8.936, 4.299, 1.933], [1.479, 0.446, 6.972], [8.243, 2.723, 4.332], [7.85, 9.907, 0.641], [7.421, 6.929, 1.099], [4.285, 0.47, 5.938], [2.974, 1.306, 0.66], [0.891, 6.685, 4.78], [0.762, 0.106, 2.485], [8.638, 3.023, 10.341], [4.102, 2.851, 2.823], [5.173, 11.061, 10.773], [10.609, 4.886, 8.728]]}}, "run_times": ["melt and quench on the learned potential PET-MAD-S 1.6 (with VASP's single points, to correct its pressure), 6 runs (100 to 104 atoms): 5,326 to 6,188 s each on 4 vCPUs (AMD EPYC).", "r²SCAN+rVV10 relaxation in VASP, 6 runs (100 to 104 atoms): 149 to 527 s each on 16 vCPUs (AMD EPYC, Intel Xeon).", "r²SCAN response to a field in VASP, 4 runs (100 atoms): 741 to 1,072 s each on 16 vCPUs (AMD EPYC, Intel Xeon).", "r²SCAN response to a field in VASP (again, by damped steps, as the Born charges had missed their sum rule), 3 runs (100 atoms): 1,053 to 2,318 s each on 16 vCPUs (AMD EPYC, Intel Xeon).", "r²SCAN+rVV10 force constants in VASP, 4 runs (100 atoms): 359 to 1,148 s each on 16 vCPUs (AMD EPYC, Intel Xeon).", "r²SCAN+rVV10 elastic constants in VASP, 6 runs (100 to 104 atoms): 627 to 1,037 s each on 16 vCPUs (Intel Xeon).", "HSE06 levels in VASP, 4 runs (100 atoms): 57 to 182 s each on 16 vCPUs (AMD EPYC, Intel Xeon).", "r²SCAN optical spectrum in VASP, 4 runs (100 atoms): 354 to 514 s each on 16 vCPUs (AMD EPYC, Intel Xeon)."]}